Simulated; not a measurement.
{"formula": "Na2MgSiO4", "space_group": "Pc", "property": "lattice thermal conductivity", "of": {"temperature_K": 600}, "method": {"name": "the phonons' Boltzmann equation with three-phonon, four-phonon and isotope scattering, and wave-like tunnelling between branches, on forces from r²SCAN", "program": "The DFT code, phono3py 4.13 and FourPhonon 1.3, with our own scripts for the force constants", "known_error": "In our test of r²SCAN near 300 K on 7 crystals with such strongly damped phonons, it was typically a factor of 1.4 from the measured value, and mostly too low."}, "notes": ["The conductivity is a mean over directions, for the perfect lattice as it is at 0 K, whether or not that survives to this temperature.", "The force constants were fitted to the forces in 142 randomly displaced supercells, with Born charges found by perturbation theory with r²SCAN.", "The strongest bonds set the cubic forces' share, which says little of a loosely held atom.", "The carriers' medians are weighted by the heat that each mode carries, and that of the free path needn't be the product of the other two. These medians follow whichever modes still carry the heat, so more scattering can raise them.", "Branches are counted from the lowest at each wavevector.", "The phonons' mesh has 405 wavevectors, and a listed mode's share of the heat is that of all its equivalent wavevectors together. The modes nearest Γ also stand for the longer waves that the mesh misses, so their shares, and those of the lowest frequencies, depend on the mesh. The four-phonon rates are sampled at random, so the lifetime and share of a mode that is scattered mostly that way can be far off.", "Tunnelling between branches is in the conductivity, and is left out of the shares of the heat and of the medians.", "An element's sites are numbered in the order in which the structure lists them.", "Wavevectors q are in the reciprocal axes of the conventional cell.", "The remaining notes are on the crystal's structure and ground state.", "The gap in r²SCAN is typically 20 to 30% too narrow, by our tests."], "caution": "Some of these results are doubtful; see the notes after them.", "values": {"conductivity_W_per_m_K": 3.2, "conductivity_by_axis_W_per_m_K": {"a": 3.1, "b": 2.7, "c": 3.5}, "principal_conductivities_W_per_m_K": [2.7, 3.1, 3.8], "isotopically_pure_conductivity_W_per_m_K": 3.2, "conductivity_in_100_nm_grains_W_per_m_K": 2.7, "conductivity_by_axis_within_one_100_nm_grain_W_per_m_K": {"a": 2.6, "b": 2.2, "c": 2.9}, "frequency_below_which_heat_is_carried_in_100_nm_grains_cm-1": {"50%": 75, "90%": 199}, "percent_of_heat_by_the_lowest_three_branches_in_100_nm_grains": 72, "lattice_thermal_diffusivity_mm2_per_s": 1.1, "isochoric_heat_capacity_MJ_per_m3_K": 2.97, "heat_carriers": {"median_free_path_nm": 20, "median_speed_km_per_s": 3.7, "median_lifetime_ps": 4.6, "percent_of_heat_capacity_that_carries_half_the_heat": 0.48}, "frequency_below_which_heat_is_carried_cm-1": {"50%": 65, "90%": 178}, "percent_of_heat_by_frequency_cm-1": {"0 to 50": 35, "50 to 100": 40, "100 to 150": 12, "150 to 200": 6, "200 to 250": 2, "250 to 300": 1, "over 300": 4}, "percent_of_heat_by_branch": {"1": 30, "2": 29, "3": 19, "4": 3, "5": 2, "6": 2, "7 to 48": 14}, "modes_that_carry_the_most_heat": [{"branch": 2, "at": "q = (0, 1/9, 0)", "equivalent_wavevectors": 2, "frequency_cm-1": 29, "speed_km_per_s": 4.2, "lifetime_ps": 29, "percent_of_heat": 3.3}, {"branch": 1, "at": "q = (1/9, 1/9, −1/5)", "equivalent_wavevectors": 4, "frequency_cm-1": 37, "speed_km_per_s": 4.1, "lifetime_ps": 13, "percent_of_heat": 3.0}, {"branch": 1, "at": "q = (1/9, 1/9, 0)", "equivalent_wavevectors": 4, "frequency_cm-1": 37, "speed_km_per_s": 4.0, "lifetime_ps": 12, "percent_of_heat": 2.7}, {"branch": 2, "at": "q = (0, 0, 1/5)", "equivalent_wavevectors": 2, "frequency_cm-1": 43, "speed_km_per_s": 4.5, "lifetime_ps": 15, "percent_of_heat": 2.6}, {"branch": 1, "at": "q = (0, 0, 1/5)", "equivalent_wavevectors": 2, "frequency_cm-1": 41, "speed_km_per_s": 4.3, "lifetime_ps": 16, "percent_of_heat": 2.5}, {"branch": 1, "at": "q = (1/9, 0, −1/5)", "equivalent_wavevectors": 2, "frequency_cm-1": 30, "speed_km_per_s": 3.7, "lifetime_ps": 23, "percent_of_heat": 2.5}, {"branch": 3, "at": "q = (1/9, 1/9, −1/5)", "equivalent_wavevectors": 4, "frequency_cm-1": 72, "speed_km_per_s": 6.7, "lifetime_ps": 4.1, "percent_of_heat": 2.4}, {"branch": 3, "at": "q = (1/9, 0, 0)", "equivalent_wavevectors": 2, "frequency_cm-1": 65, "speed_km_per_s": 7.3, "lifetime_ps": 5.2, "percent_of_heat": 2.4}], "heat_capacity_weighted_anharmonic_linewidth_percent_of_frequency": 5.1, "cubic_forces_at_classical_thermal_displacements_percent_of_harmonic": 22, "four_phonon_percent_of_heat_carrying_phonons_scattering": 17, "tunnelling_percent_of_conductivity": 25}, "structure": {"cell": {"a": 5.246, "b": 5.491, "c": 8.725, "beta": 126.8}, "sites": [["Na", "2a", 0, 0.1702, 0], ["Na", "2a", 0.2516, 0.3161, 0.7553], ["Mg", "2a", 0.735, 0.3147, 0.2494], ["Si", "2a", 0.483, 0.1864, 0.502], ["O", "2a", 0.1458, 0.2122, 0.4729], ["O", "2a", 0.4328, 0.2893, 0.3095], ["O", "2a", 0.5873, 0.1016, 0.0321], ["O", "2a", 0.7544, 0.3436, 0.6928]], "relaxed_in": "r²SCAN", "starting_structure": "a measured one from the Crystallography Open Database"}, "ground_state": {"method": "r²SCAN", "program": "dft", "energy_above_hull_meV_per_atom": 0, "magnetic_order": "none"}, "notes_on_the_results": {"notes": ["The direction of the lowest principal value lies along b.", "The conductivity would be 17% higher without four-phonon scattering, and unchanged in the relaxation-time approximation.", "Our own correction for the longest sound waves, which phono3py's mesh samples poorly, gives 14% of the conductivity.", "The grains' walls are taken to scatter every phonon. The conductivity in grains includes 0.82 W/(m K) of tunnelling, which was calculated again with the walls' scattering added to the modes' widths. The values by axis within one grain include tunnelling.", "Tunnelling isn't calculated again for the mean values without four-phonon scattering and with one isotope of each element, but is held at 0.81 W/(m K).", "By the fitted force constants, the lowest optical mode at Γ is 117 cm⁻¹, with 51% of its kinetic energy on O (23% on O2 and 14% on O4) and 31% on Na (19% on Na1 and 13% on Na2); and the lowest mode of the waves that double the cell, at q = (1/2, 0, 0), is 64 cm⁻¹, with 48% of its kinetic energy on O (18% on O3 and 14% on O2) and 42% on Na (24% on Na1 and 18% on Na2). A mode can be low because its atoms are heavy, so these shares needn't show which atom is held most loosely.", "At 600 K its phonons are strongly damped. Heat then also shifts their frequencies, which is left out, and can change the value by a third or more.", "A separate calculation of its harmonic spectrum, by frozen waves, found no imaginary mode at its own wavevectors."]}, "run_times": {"this_property": ["Drawing of randomly displaced supercells: 2 s on 4 vCPUs (Intel Xeon).", "r²SCAN single point, 88 runs: from 6 s (80 atoms, 4 k-points) to 14 s (80 atoms, 6 k-points) on 16 vCPUs (AMD EPYC), summing to 14 min.", "r²SCAN single point, 58 runs: from 10 s (48 atoms, 4 k-points) to 20 s (48 atoms, 9 k-points) on 4 vCPUs (AMD EPYC), summing to 15 min.", "r²SCAN DFPT permittivity and Born charges with their ground state (16 atoms, 54 k-points, further k-points of its own for the field's response): 17 s on 16 vCPUs (AMD EPYC).", "phono3py and FourPhonon, phonon Boltzmann transport with three-phonon scattering and randomly sampled four-phonon processes, after a fit of force constants to given forces (16 atoms, 405 three-phonon q-points): 7.4 min on 16 vCPUs (AMD EPYC).", "Together these used 6.6 vCPU-hours."]}}